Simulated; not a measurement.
{"material": "ZrB₂ on Ge(110)", "family": "metallic compounds on silicon and germanium", "design": {"semiconductor": "Ge", "face": "(110)", "contact": "ZrB2"}, "name": "ZrB₂ on Ge(110)", "semiconductor": "Ge", "semiconductor_face": "(110)", "contact": "ZrB2", "contact_structure": "AlB₂ type", "contact_space_group": "P6/mmm", "spin": "none, so any magnetic order is left out", "terminating_element": null, "segregated_element": null, "method": "Periodic cells of alternating semiconductor and contact, each with two interfaces and its own orientation of the contact, which takes the strain. The learned potential PET-MAD chose each cell's endings and arrangement. Our DFT code then relaxed all but the semiconductor's middle in r²SCAN (PAW, 480 eV). A barrier joins r²SCAN's Fermi level to the bulk's HSE06 band edges through the electrostatic potential in that middle, with spin–orbit coupling in the valence edge. It and the interface energy are means of the cell's two interfaces. The interface energy is against the bulk semiconductor and the strained contact, whose strain energy is the learned potential's, at the chemical potentials given, which are in the middle of any range that is left free, and against the pure element for any added atoms. That with no reservoir has each cell at the potentials that favour it least, of those that the two crystals allow. A relaxation has settled once its forces are under 0.12 eV/Å and the next step promises under 0.03 eV, or once they are under 0.35 eV/Å and two steps have gained under 0.03 eV.", "check_against_measurements": {"summary": "This method failed its comparison with measurements on such contacts. Against published barriers of 12 compound contacts on Si and Ge, half of them sputtered nitrides and most with one reading, it was 0.30 eV off (root mean square). The difference between two contacts was 0.36 eV off, which is worse than the 0.26 eV of predicting none, and had the right sign in only 7 of 18 pairs that differ by 0.2 eV or more. Three of the nitrides, including the worst miss, had an amorphous layer at the interface, which the calculation lacks, but it fails without them too. SiGe and interface energies are unchecked. So these values are this method's, and aren't known to be a real contact's.", "properties": {}}, "known_limit": "In the comparison with measurements, six of the seven contacts on Ge whose electron barriers were calculated under 0.35 eV measure 0.49 to 0.60 eV. So a low calculated electron barrier on Ge, or a high one for holes, is probably not a real contact's.", "notes": ["every interface is clean and at 0 K; the search lets the outer 3 to 4 Å of each crystal mix, which for a reactive metal can take up most or all of the contact, as that may be only 11 Å thick", "the search is short and can miss the lowest arrangement, and the barriers have no image lowering or band bending", "the k-mesh is shifted to leave out the zone's centre, so states at a band's very edge aren't sampled; a negative barrier means that the Fermi level lies in the band, and its size is rough", "VASP supplied the band edges' small steps from the k-mesh to the true extrema, and the spin–orbit shift"], "electron_barrier_eV": 0.4, "hole_barrier_eV": 0.25, "hse06_band_gap_eV": 0.65, "interface_energy_J_per_m2": 1.48, "interface_energy_with_no_reservoir_J_per_m2": 2.75, "values_are": "means over the cells", "cells_without_a_result": 0, "barrier_standard_error_eV": 0.1, "barrier_standard_error_is": "from the 0.14 eV by which such a contact's cells usually scatter", "chemical_potentials_against_the_elements_eV": {"Ge": 0.0, "Zr": -1.6, "B": -0.8}, "cells": [{"contact_face": "(0001)", "contact_strains_percent": [3.5, 1.4], "area_angstrom2": 91.1, "formula": "B80Ge120Zr50", "electron_barrier_eV": 0.34, "hole_barrier_eV": 0.31, "interface_energy_J_per_m2": 1.23, "k_mesh": [6, 2, 1], "largest_force_eV_per_angstrom": 0.065, "relaxation_settled": true, "thickest_mixed_layer_angstrom": 0.0, "contact_atoms": 130, "contact_atoms_over_3.6_angstrom_from_the_semiconductors": 110, "structure_from_the_learned_potential": {"lattice_angstrom": [[0.0, 5.676, 0.0], [-16.053, 0.0, 0.0], [1.601, 2.836, 46.726]], "species": ["B", "B", "B", "B", "B", "B", "B", "B", "B", "B", "B", "B", "B", "B", "B", "B", "B", "B", "B", "B", "Zr", "Zr", "Zr", "Zr", "Zr", "Zr", "Zr", "Zr", "Zr", "Zr", "Ge", "Ge", "Ge", "Ge", "Ge", "Ge", "Ge", "Ge", "Ge", "Ge", "Ge", "Ge", "Ge", "Ge", "Ge", "Ge", "Ge", "Ge", "Ge", "Ge", "Ge", "Ge", "Ge", "Ge", "Ge", "Ge", "Ge", "Ge", "Ge", "Ge", "Ge", "Ge", "Ge", "Ge", "Ge", "Ge", "Ge", "Ge", "Ge", "Ge", "Ge", "Ge", "Ge", "Ge", "Ge", "Ge", "Ge", "Ge", "Ge", "Ge", "Ge", "Ge", "Ge", "Ge", "Ge", "Ge", "Ge", "Ge", "Ge", "Ge", "Ge", "Ge", "Ge", "Ge", "Ge", "Ge", "Ge", "Ge", "Ge", "Ge", "Ge", "Ge", "Ge", "Ge", "Ge", "Ge", "Ge", "Ge", "Ge", "Ge", "Ge", "Ge", "Ge", "Ge", "Ge", "Ge", "Ge", "Ge", "Ge", "Ge", "Ge", "Ge", "Ge", "Ge", "Ge", "Ge", "Ge", "Ge", "Ge", "Ge", "Ge", "Ge", "Ge", "Ge", "Ge", "Ge", "Ge", "Ge", "Ge", "Ge", "Ge", "Ge", "Ge", "Ge", "Ge", "Ge", "Ge", "Ge", "Ge", "Ge", "Zr", "Zr", "Zr", "Zr", "Zr", "Zr", "Zr", "Zr", "Zr", "Zr", "B", "B", "B", "B", "B", "B", "B", "B", "B", "B", "B", "B", "B", "B", "B", "B", "B", "B", "B", "B", "Zr", "Zr", "Zr", "Zr", "Zr", "Zr", "Zr", "Zr", "Zr", "Zr", "B", "B", "B", "B", "B", "B", "B", "B", "B", "B", "B", "B", "B", "B", "B", "B", "B", "B", "B", "B", "Zr", "Zr", "Zr", "Zr", "Zr", "Zr", "Zr", "Zr", "Zr", "Zr", "B", "B", "B", "B", "B", "B", "B", "B", "B", "B", "B", "B", "B", "B", "B", "B", "B", "B", "B", "B", "Zr", "Zr", "Zr", "Zr", "Zr", "Zr", "Zr", "Zr", "Zr", "Zr"], "cartesian_positions_angstrom": [[-2.797, 1.688, -18.107], [-9.227, 1.688, -18.106], [-2.812, 5.438, -18.104], [-9.212, 5.438, -18.102], [-15.639, 5.402, -18.095], [-12.44, 5.402, -18.095], [-1.191, 2.601, -18.095], [-10.834, 2.601, -18.095], [-1.19, 4.478, -18.095], [-10.833, 4.478, -18.094], [-7.616, 2.627, -18.086], [-4.409, 2.627, -18.086], [-6.012, 1.682, -18.085], [-4.415, 4.527, -18.084], [-7.609, 4.526, -18.084], [-12.444, 1.652, -18.08], [-15.634, 1.652, -18.081], [-14.039, 4.462, -18.072], [-6.012, 5.461, -18.067], [-14.039, 2.576, -18.063], [-1.201, 0.689, -16.507], [-10.825, 0.688, -16.508], [-7.662, 0.772, -16.412], [-4.36, 0.774, -16.413], [-14.04, 0.638, -16.397], [-2.806, 3.574, -16.392], [-9.214, 3.574, -16.391], [-6.01, 3.545, -16.367], [-12.417, 3.538, -16.335], [-15.658, 3.537, -16.336], [-10.174, 1.926, -14.3], [-1.855, 1.916, -14.294], [-4.643, 4.889, -14.224], [-7.372, 4.882, -14.223], [-15.946, 0.072, -14.195], [-12.148, 0.082, -14.196], [-6.01, 1.473, -14.197], [-14.044, 1.973, -14.109], [-10.059, 2.922, -12.093], [-1.974, 2.918, -12.09], [-12.033, 4.436, -12.087], [-0.004, 4.435, -12.085], [-7.931, 4.106, -12.002], [-4.1, 4.104, -12.003], [-14.044, 3.037, -11.97], [-6.016, 2.559, -11.955], [-10.023, 1.446, -10.098], [-2.011, 1.445, -10.095], [-3.989, 5.614, -10.056], [-8.045, 5.616, -10.056], [-16.047, 0.078, -10.033], [-14.044, 1.503, -10.035], [-12.04, 0.079, -10.034], [-6.016, 1.272, -9.94], [-12.03, 4.284, -8.046], [-1.999, 2.822, -8.045], [-10.037, 2.822, -8.046], [-0.006, 4.283, -8.046], [-6.018, 2.823, -8.031], [-8.042, 4.239, -8.024], [-3.994, 4.238, -8.023], [-14.044, 2.875, -8.011], [-14.047, 1.419, -6.02], [-10.033, 1.419, -6.02], [-6.02, 1.419, -6.02], [-2.007, 1.419, -6.02], [-12.04, 0.0, -6.02], [-8.027, 0.0, -6.02], [-4.013, 0.0, -6.02], [0.0, 0.0, -6.02], [-12.04, 4.257, -4.013], [-8.027, 4.257, -4.013], [-4.013, 4.257, -4.013], [0.0, 4.257, -4.013], [-10.033, 2.838, -4.013], [-6.02, 2.838, -4.013], [-2.007, 2.838, -4.013], [-14.047, 2.838, -4.013], [-10.033, 1.419, -2.007], [-6.02, 1.419, -2.007], [-2.007, 1.419, -2.007], [-14.047, 1.419, -2.007], [-8.027, 0.0, -2.007], [-4.013, 0.0, -2.007], [0.0, 0.0, -2.007], [-12.04, 0.0, -2.007], [-8.027, 4.257, 0.0], [-4.013, 4.257, 0.0], [0.0, 4.257, 0.0], [-12.04, 4.257, 0.0], [-6.02, 2.838, 0.0], [-2.007, 2.838, 0.0], [-14.047, 2.838, 0.0], [-10.033, 2.838, 0.0], [-6.02, 1.419, 2.007], [-2.007, 1.419, 2.007], [-14.047, 1.419, 2.007], [-10.033, 1.419, 2.007], [-4.013, 0.0, 2.007], [0.0, 0.0, 2.007], [-12.04, 0.0, 2.007], [-8.027, 0.0, 2.007], [-4.013, 4.257, 4.013], [0.0, 4.257, 4.013], [-12.04, 4.257, 4.013], [-8.027, 4.257, 4.013], [-2.007, 2.838, 4.013], [-14.047, 2.838, 4.013], [-10.033, 2.838, 4.013], [-6.02, 2.838, 4.013], [-2.007, 1.419, 6.02], [-14.047, 1.419, 6.02], [-10.033, 1.419, 6.02], [-6.02, 1.419, 6.02], [0.0, 0.0, 6.02], [-12.04, 0.0, 6.02], [-8.027, 0.0, 6.02], [-4.013, 0.0, 6.02], [-14.048, 2.874, 8.01], [-3.996, 4.237, 8.023], [-8.046, 4.236, 8.023], [-6.021, 2.822, 8.033], [-0.008, 4.282, 8.047], [-12.034, 4.283, 8.047], [-10.042, 2.821, 8.046], [-2.001, 2.821, 8.046], [-6.023, 1.271, 9.944], [-14.049, 1.503, 10.035], [-16.052, 0.077, 10.034], [-12.047, 0.077, 10.035], [-3.994, 5.613, 10.056], [-8.052, 5.613, 10.054], [-2.016, 1.443, 10.096], [-10.029, 1.443, 10.097], [-6.025, 2.554, 11.962], [-14.051, 3.035, 11.973], [-4.106, 4.098, 11.999], [-7.94, 4.102, 12.0], [-12.037, 4.432, 12.089], [-0.01, 4.432, 12.088], [-1.98, 2.913, 12.093], [-10.065, 2.916, 12.094], [-14.041, 1.962, 14.106], [-12.147, 0.077, 14.197], [-15.951, 0.074, 14.198], [-6.021, 1.464, 14.198], [-4.653, 4.878, 14.221], [-7.371, 4.874, 14.22], [-1.856, 1.914, 14.297], [-10.179, 1.913, 14.297], [-15.669, 3.529, 16.332], [-12.425, 3.529, 16.333], [-6.02, 3.54, 16.368], [-9.225, 3.57, 16.386], [-2.816, 3.571, 16.389], [-14.048, 0.63, 16.396], [-4.369, 0.768, 16.412], [-7.673, 0.767, 16.411], [-10.833, 0.68, 16.506], [-1.209, 0.682, 16.508], [-14.047, 2.569, 18.061], [-6.02, 5.455, 18.066], [-14.046, 4.456, 18.071], [-15.642, 1.646, 18.078], [-12.452, 1.646, 18.078], [-7.617, 4.52, 18.082], [-4.422, 4.52, 18.083], [-6.02, 1.676, 18.083], [-4.416, 2.622, 18.085], [-7.625, 2.622, 18.084], [-1.198, 4.471, 18.093], [-10.84, 4.47, 18.093], [-1.199, 2.596, 18.094], [-10.842, 2.595, 18.093], [-15.646, 5.394, 18.095], [-12.447, 5.394, 18.094], [-9.22, 5.43, 18.101], [-2.82, 5.431, 18.102], [-2.805, 1.683, 18.105], [-9.235, 1.683, 18.105], [-12.446, 3.528, 19.843], [-10.84, 0.703, 19.854], [-15.646, 3.529, 19.844], [-14.046, 0.691, 19.844], [-2.81, 3.551, 19.85], [-1.199, 0.704, 19.854], [-6.02, 3.563, 19.846], [-4.419, 0.72, 19.85], [-9.229, 3.549, 19.849], [-7.621, 0.719, 19.85], [-10.836, 4.492, 21.603], [-9.23, 1.661, 21.604], [-14.044, 4.488, 21.603], [-12.441, 1.651, 21.603], [-1.2, 4.494, 21.603], [-15.648, 1.652, 21.603], [-4.413, 4.505, 21.605], [-2.807, 1.663, 21.604], [-7.624, 4.504, 21.605], [-6.018, 1.668, 21.605], [-10.835, 2.59, 21.604], [-9.229, 5.434, 21.604], [-14.045, 2.584, 21.604], [-12.441, 5.423, 21.603], [-1.201, 2.593, 21.605], [-15.649, 5.424, 21.604], [-4.414, 2.602, 21.604], [-2.808, 5.436, 21.604], [-7.623, 2.6, 21.604], [-6.018, 5.44, 21.605], [-12.44, 3.538, 23.364], [-10.835, 0.703, 23.362], [-15.649, 3.541, 23.363], [-14.044, 0.7, 23.361], [-2.807, 3.55, 23.363], [-1.201, 0.708, 23.362], [-6.018, 3.553, 23.363], [-4.413, 0.715, 23.362], [-9.23, 3.546, 23.363], [-7.624, 0.712, 23.362], [-10.835, 4.492, 25.122], [-9.23, 1.658, 25.122], [-14.042, 4.49, 25.122], [-12.438, 1.651, 25.122], [-1.2, 4.5, 25.121], [-15.647, 1.656, 25.122], [-4.412, 4.508, 25.12], [-2.806, 1.667, 25.12], [-7.623, 4.502, 25.122], [-6.017, 1.668, 25.121], [-10.834, 2.588, 25.123], [-9.229, 5.432, 25.121], [-14.042, 2.586, 25.122], [-12.438, 5.423, 25.122], [-1.202, 2.597, 25.122], [-15.648, 5.43, 25.121], [-4.412, 2.604, 25.121], [-2.807, 5.44, 25.122], [-7.622, 2.6, 25.122], [-6.017, 5.441, 25.122], [-12.438, 3.532, 26.883], [-10.838, 0.694, 26.884], [-15.645, 3.544, 26.872], [-14.039, 0.693, 26.884], [-2.811, 3.56, 26.877], [-1.202, 0.715, 26.878], [-6.013, 3.56, 26.877], [-4.412, 0.728, 26.881], [-9.232, 3.544, 26.872], [-7.622, 0.715, 26.878]]}, "structure_relaxed_in_r2scan": {"lattice_angstrom": [[0.0, 5.676, 0.0], [-16.053, 0.0, 0.0], [1.602, 2.833, 46.711]], "species": ["B", "B", "B", "B", "B", "B", "B", "B", "B", "B", "B", "B", "B", "B", "B", "B", "B", "B", "B", "B", "Zr", "Zr", "Zr", "Zr", "Zr", "Zr", "Zr", "Zr", "Zr", "Zr", "Ge", "Ge", "Ge", "Ge", "Ge", "Ge", "Ge", "Ge", "Ge", "Ge", "Ge", "Ge", "Ge", "Ge", "Ge", "Ge", "Ge", "Ge", "Ge", "Ge", "Ge", "Ge", "Ge", "Ge", "Ge", "Ge", "Ge", "Ge", "Ge", "Ge", "Ge", "Ge", "Ge", "Ge", "Ge", "Ge", "Ge", "Ge", "Ge", "Ge", "Ge", "Ge", "Ge", "Ge", "Ge", "Ge", "Ge", "Ge", "Ge", "Ge", "Ge", "Ge", "Ge", "Ge", "Ge", "Ge", "Ge", "Ge", "Ge", "Ge", "Ge", "Ge", "Ge", "Ge", "Ge", "Ge", "Ge", "Ge", "Ge", "Ge", "Ge", "Ge", "Ge", "Ge", "Ge", "Ge", "Ge", "Ge", "Ge", "Ge", "Ge", "Ge", "Ge", "Ge", "Ge", "Ge", "Ge", "Ge", "Ge", "Ge", "Ge", "Ge", "Ge", "Ge", "Ge", "Ge", "Ge", "Ge", "Ge", "Ge", "Ge", "Ge", "Ge", "Ge", "Ge", "Ge", "Ge", "Ge", "Ge", "Ge", "Ge", "Ge", "Ge", "Ge", "Ge", "Ge", "Ge", "Ge", "Ge", "Ge", "Zr", "Zr", "Zr", "Zr", "Zr", "Zr", "Zr", "Zr", "Zr", "Zr", "B", "B", "B", "B", "B", "B", "B", "B", "B", "B", "B", "B", "B", "B", "B", "B", "B", "B", "B", "B", "Zr", "Zr", "Zr", "Zr", "Zr", "Zr", "Zr", "Zr", "Zr", "Zr", "B", "B", "B", "B", "B", "B", "B", "B", "B", "B", "B", "B", "B", "B", "B", "B", "B", "B", "B", "B", "Zr", "Zr", "Zr", "Zr", "Zr", "Zr", "Zr", "Zr", "Zr", "Zr", "B", "B", "B", "B", "B", "B", "B", "B", "B", "B", "B", "B", "B", "B", "B", "B", "B", "B", "B", "B", "Zr", "Zr", "Zr", "Zr", "Zr", "Zr", "Zr", "Zr", "Zr", "Zr"], "cartesian_positions_angstrom": [[-2.801, 1.694, -18.108], [-9.229, 1.694, -18.109], [-2.813, 5.439, -18.098], [-9.217, 5.44, -18.099], [-15.641, 5.397, -18.094], [-12.442, 5.398, -18.094], [-1.193, 2.601, -18.099], [-10.837, 2.602, -18.1], [-1.193, 4.474, -18.088], [-10.838, 4.475, -18.088], [-7.62, 2.634, -18.08], [-4.41, 2.634, -18.08], [-6.015, 1.687, -18.081], [-4.415, 4.529, -18.089], [-7.615, 4.53, -18.09], [-12.446, 1.652, -18.08], [-15.637, 1.651, -18.08], [-14.042, 4.459, -18.069], [-6.015, 5.471, -18.071], [-14.042, 2.578, -18.073], [-1.209, 0.69, -16.483], [-10.821, 0.692, -16.483], [-7.671, 0.768, -16.408], [-4.36, 0.768, -16.407], [-14.042, 0.648, -16.397], [-2.812, 3.57, -16.392], [-9.22, 3.57, -16.394], [-6.015, 3.56, -16.375], [-12.423, 3.538, -16.342], [-15.66, 3.537, -16.341], [-10.136, 1.898, -14.275], [-1.896, 1.895, -14.276], [-4.698, 4.89, -14.201], [-7.344, 4.891, -14.201], [-15.953, 0.05, -14.175], [-12.126, 0.05, -14.175], [-6.017, 1.521, -14.177], [-14.042, 1.858, -14.053], [-10.059, 2.901, -12.067], [-1.976, 2.9, -12.068], [-12.028, 4.412, -12.073], [-0.006, 4.411, -12.074], [-7.942, 4.121, -11.983], [-4.093, 4.122, -11.984], [-14.044, 3.009, -11.953], [-6.017, 2.602, -11.934], [-10.027, 1.439, -10.067], [-2.01, 1.439, -10.068], [-3.991, 5.628, -10.037], [-8.046, 5.628, -10.037], [-16.047, 0.065, -10.023], [-14.045, 1.487, -10.016], [-12.042, 0.066, -10.022], [-6.018, 1.288, -9.932], [-12.033, 4.275, -8.038], [-2.0, 2.83, -8.036], [-10.037, 2.83, -8.036], [-0.005, 4.276, -8.038], [-6.019, 2.832, -8.025], [-8.043, 4.238, -8.019], [-3.994, 4.238, -8.019], [-14.046, 2.872, -8.006], [-14.047, 1.419, -6.02], [-10.033, 1.419, -6.02], [-6.02, 1.419, -6.02], [-2.007, 1.419, -6.02], [-12.04, 0.0, -6.02], [-8.027, 0.0, -6.02], [-4.013, 0.0, -6.02], [0.0, 0.0, -6.02], [-12.04, 4.257, -4.013], [-8.027, 4.257, -4.013], [-4.013, 4.257, -4.013], [0.0, 4.257, -4.013], [-10.033, 2.838, -4.013], [-6.02, 2.838, -4.013], [-2.007, 2.838, -4.013], [-14.047, 2.838, -4.013], [-10.033, 1.419, -2.007], [-6.02, 1.419, -2.007], [-2.007, 1.419, -2.007], [-14.047, 1.419, -2.007], [-8.027, 0.0, -2.007], [-4.013, 0.0, -2.007], [0.0, 0.0, -2.007], [-12.04, 0.0, -2.007], [-8.027, 4.257, 0.0], [-4.013, 4.257, 0.0], [0.0, 4.257, 0.0], [-12.04, 4.257, 0.0], [-6.02, 2.838, 0.0], [-2.007, 2.838, 0.0], [-14.047, 2.838, 0.0], [-10.033, 2.838, 0.0], [-6.02, 1.419, 2.007], [-2.007, 1.419, 2.007], [-14.047, 1.419, 2.007], [-10.033, 1.419, 2.007], [-4.013, 0.0, 2.007], [0.0, 0.0, 2.007], [-12.04, 0.0, 2.007], [-8.027, 0.0, 2.007], [-4.013, 4.257, 4.013], [0.0, 4.257, 4.013], [-12.04, 4.257, 4.013], [-8.027, 4.257, 4.013], [-2.007, 2.838, 4.013], [-14.047, 2.838, 4.013], [-10.033, 2.838, 4.013], [-6.02, 2.838, 4.013], [-2.007, 1.419, 6.02], [-14.047, 1.419, 6.02], [-10.033, 1.419, 6.02], [-6.02, 1.419, 6.02], [0.0, 0.0, 6.02], [-12.04, 0.0, 6.02], [-8.027, 0.0, 6.02], [-4.013, 0.0, 6.02], [-14.047, 2.871, 8.007], [-3.996, 4.238, 8.02], [-8.044, 4.238, 8.02], [-6.02, 2.831, 8.026], [-0.006, 4.275, 8.039], [-12.034, 4.275, 8.039], [-10.039, 2.829, 8.037], [-2.002, 2.829, 8.037], [-6.021, 1.288, 9.934], [-14.047, 1.486, 10.018], [-16.05, 0.064, 10.025], [-12.044, 0.065, 10.024], [-3.993, 5.626, 10.04], [-8.048, 5.626, 10.04], [-2.012, 1.438, 10.07], [-10.029, 1.439, 10.07], [-6.02, 2.6, 11.938], [-14.047, 3.006, 11.957], [-4.096, 4.119, 11.986], [-7.945, 4.119, 11.986], [-12.032, 4.41, 12.076], [-0.009, 4.41, 12.077], [-1.979, 2.898, 12.072], [-10.062, 2.898, 12.072], [-14.045, 1.855, 14.057], [-12.131, 0.045, 14.18], [-15.956, 0.048, 14.178], [-6.02, 1.517, 14.182], [-4.696, 4.888, 14.206], [-7.344, 4.886, 14.206], [-1.9, 1.892, 14.28], [-10.141, 1.893, 14.28], [-15.664, 3.532, 16.347], [-12.427, 3.531, 16.347], [-6.02, 3.556, 16.381], [-9.223, 3.565, 16.399], [-2.815, 3.565, 16.399], [-14.044, 0.643, 16.403], [-4.363, 0.762, 16.414], [-7.674, 0.762, 16.414], [-10.824, 0.686, 16.489], [-1.213, 0.686, 16.488], [-14.045, 2.573, 18.079], [-6.019, 5.466, 18.078], [-14.045, 4.454, 18.075], [-15.64, 1.646, 18.086], [-12.45, 1.646, 18.086], [-7.619, 4.524, 18.096], [-4.419, 4.525, 18.096], [-6.019, 1.682, 18.087], [-4.414, 2.629, 18.087], [-7.624, 2.629, 18.087], [-1.196, 4.47, 18.094], [-10.841, 4.469, 18.095], [-1.197, 2.597, 18.106], [-10.84, 2.596, 18.105], [-15.644, 5.392, 18.1], [-12.446, 5.392, 18.1], [-9.22, 5.434, 18.105], [-2.817, 5.434, 18.105], [-2.804, 1.689, 18.114], [-9.233, 1.688, 18.115], [-12.445, 3.53, 19.845], [-10.837, 0.704, 19.855], [-15.645, 3.531, 19.845], [-14.045, 0.692, 19.844], [-2.808, 3.553, 19.853], [-1.2, 0.705, 19.854], [-6.019, 3.566, 19.844], [-4.414, 0.72, 19.849], [-9.228, 3.551, 19.852], [-7.623, 0.72, 19.849], [-10.838, 4.494, 21.605], [-9.232, 1.661, 21.608], [-14.045, 4.491, 21.603], [-12.441, 1.652, 21.606], [-1.199, 4.495, 21.604], [-15.649, 1.653, 21.607], [-4.413, 4.507, 21.605], [-2.806, 1.663, 21.608], [-7.624, 4.505, 21.605], [-6.019, 1.668, 21.605], [-10.835, 2.591, 21.605], [-9.228, 5.436, 21.609], [-14.045, 2.585, 21.604], [-12.441, 5.425, 21.606], [-1.202, 2.593, 21.605], [-15.649, 5.427, 21.607], [-4.414, 2.603, 21.605], [-2.809, 5.438, 21.608], [-7.623, 2.601, 21.604], [-6.018, 5.44, 21.604], [-12.441, 3.539, 23.36], [-10.836, 0.704, 23.358], [-15.648, 3.542, 23.361], [-14.044, 0.701, 23.358], [-2.807, 3.551, 23.36], [-1.202, 0.709, 23.358], [-6.019, 3.554, 23.36], [-4.412, 0.716, 23.359], [-9.229, 3.546, 23.361], [-7.624, 0.713, 23.359], [-10.836, 4.491, 25.112], [-9.232, 1.658, 25.114], [-14.044, 4.49, 25.113], [-12.44, 1.653, 25.116], [-1.2, 4.499, 25.111], [-15.647, 1.656, 25.114], [-4.412, 4.506, 25.114], [-2.808, 1.668, 25.114], [-7.626, 4.501, 25.111], [-6.018, 1.669, 25.113], [-10.835, 2.589, 25.112], [-9.23, 5.431, 25.114], [-14.044, 2.588, 25.113], [-12.44, 5.423, 25.115], [-1.203, 2.598, 25.11], [-15.649, 5.429, 25.114], [-4.413, 2.603, 25.115], [-2.808, 5.439, 25.115], [-7.623, 2.6, 25.111], [-6.017, 5.441, 25.113], [-12.44, 3.53, 26.874], [-10.84, 0.693, 26.873], [-15.647, 3.542, 26.864], [-14.04, 0.692, 26.873], [-2.808, 3.558, 26.869], [-1.203, 0.713, 26.866], [-6.017, 3.558, 26.869], [-4.412, 0.729, 26.875], [-9.232, 3.543, 26.864], [-7.623, 0.715, 26.865]]}}, {"contact_face": "(10-10)", "contact_strains_percent": [3.5, -2.1], "area_angstrom2": 68.3, "formula": "B48Ge82Zr30", "electron_barrier_eV": 0.46, "hole_barrier_eV": 0.19, "interface_energy_J_per_m2": 1.73, "k_mesh": [4, 4, 1], "largest_force_eV_per_angstrom": 0.066, "relaxation_settled": true, "thickest_mixed_layer_angstrom": 0.0, "contact_atoms": 78, "contact_atoms_over_3.6_angstrom_from_the_semiconductors": 46, "structure_from_the_learned_potential": {"lattice_angstrom": [[4.013, 5.676, 0.0], [-8.027, 5.676, 0.0], [1.34, 1.889, 40.038]], "species": ["Zr", "Zr", "Zr", "Zr", "Zr", "Zr", "B", "B", "B", "B", "B", "B", "B", "B", "B", "B", "B", "B", "Zr", "Zr", "Zr", "Zr", "Zr", "Zr", "Ge", "Ge", "Ge", "Ge", "Ge", "Ge", "Ge", "Ge", "Ge", "Ge", "Ge", "Ge", "Ge", "Ge", "Ge", "Ge", "Ge", "Ge", "Ge", "Ge", "Ge", "Ge", "Ge", "Ge", "Ge", "Ge", "Ge", "Ge", "Ge", "Ge", "Ge", "Ge", "Ge", "Ge", "Ge", "Ge", "Ge", "Ge", "Ge", "Ge", "Ge", "Ge", "Ge", "Ge", "Ge", "Ge", "Ge", "Ge", "Ge", "Ge", "Ge", "Ge", "Ge", "Ge", "Ge", "Ge", "Ge", "Ge", "Ge", "Ge", "Ge", "Ge", "Ge", "Ge", "Ge", "Ge", "Ge", "Ge", "Ge", "Ge", "Ge", "Ge", "Ge", "Ge", "Ge", "Ge", "Ge", "Ge", "Ge", "Ge", "Ge", "Ge", "Zr", "Zr", "Zr", "Zr", "Zr", "Zr", "B", "B", "B", "B", "B", "B", "B", "B", "B", "B", "B", "B", "Zr", "Zr", "Zr", "Zr", "Zr", "Zr", "B", "B", "B", "B", "B", "B", "B", "B", "B", "B", "B", "B", "Zr", "Zr", "Zr", "Zr", "Zr", "Zr", "B", "B", "B", "B", "B", "B", "B", "B", "B", "B", "B", "B"], "cartesian_positions_angstrom": [[-5.011, 9.229, -19.293], [-7.018, 6.392, -19.284], [0.342, 5.443, -19.278], [-2.338, 7.34, -19.276], [-1.664, 2.605, -19.264], [-4.345, 4.502, -19.262], [2.677, 5.913, -18.357], [-4.674, 6.869, -18.357], [-2.008, 4.981, -18.343], [0.013, 7.801, -18.342], [0.688, 3.082, -18.343], [-2.685, 9.699, -18.342], [-6.012, 7.822, -17.531], [-4.007, 10.637, -17.53], [1.341, 6.842, -17.488], [-3.332, 5.941, -17.488], [-0.639, 4.031, -17.452], [-1.354, 8.75, -17.451], [-0.998, 6.389, -16.53], [-3.004, 3.552, -16.502], [-0.293, 1.599, -16.501], [-5.715, 5.504, -16.501], [1.74, 4.491, -16.482], [-3.734, 8.286, -16.48], [-0.666, 3.935, -15.245], [-1.327, 8.844, -15.241], [-5.956, 7.667, -14.616], [-4.066, 10.778, -14.62], [-2.02, 1.565, -14.293], [-3.98, 5.529, -14.3], [-2.087, 7.02, -13.808], [0.088, 5.76, -13.807], [-5.976, 8.45, -12.197], [-4.044, 10.014, -12.193], [-2.008, 2.803, -12.106], [-4.004, 4.298, -12.108], [0.032, 4.18, -11.935], [-2.033, 8.598, -11.934], [-6.008, 7.096, -10.12], [4.01, 5.689, -10.114], [2.007, 7.111, -10.056], [-4.009, 5.668, -10.058], [-2.01, 7.098, -9.987], [0.01, 5.68, -9.986], [-6.01, 8.494, -8.066], [-4.019, 9.954, -8.068], [-2.006, 2.837, -8.031], [-4.012, 4.262, -8.035], [-2.014, 8.53, -8.006], [0.01, 4.243, -8.009], [-2.007, 7.095, -6.02], [-6.02, 7.095, -6.02], [2.007, 7.095, -6.02], [-4.013, 5.676, -6.02], [-8.027, 5.676, -6.02], [0.0, 5.676, -6.02], [-4.013, 4.257, -4.013], [-4.013, 9.932, -4.013], [0.0, 4.257, -4.013], [-2.007, 8.514, -4.013], [-6.02, 8.514, -4.013], [-2.007, 2.838, -4.013], [-2.007, 7.095, -2.007], [-6.02, 7.095, -2.007], [2.007, 7.095, -2.007], [-4.013, 5.676, -2.007], [-8.027, 5.676, -2.007], [0.0, 5.676, -2.007], [-4.013, 4.257, 0.0], [-4.013, 9.932, 0.0], [0.0, 4.257, 0.0], [-2.007, 8.514, 0.0], [-6.02, 8.514, 0.0], [-2.007, 2.838, 0.0], [-2.007, 7.095, 2.007], [-6.02, 7.095, 2.007], [2.007, 7.095, 2.007], [-4.013, 5.676, 2.007], [-8.027, 5.676, 2.007], [0.0, 5.676, 2.007], [-4.013, 4.257, 4.013], [-4.013, 9.932, 4.013], [0.0, 4.257, 4.013], [-2.007, 8.514, 4.013], [-6.02, 8.514, 4.013], [-2.007, 2.838, 4.013], [-2.007, 7.095, 6.02], [-6.02, 7.095, 6.02], [2.007, 7.095, 6.02], [-4.013, 5.676, 6.02], [-8.027, 5.676, 6.02], [0.0, 5.676, 6.02], [-3.98, 9.832, 7.932], [-2.045, 2.937, 7.931], [0.004, 4.299, 8.07], [-6.027, 8.47, 8.07], [-4.062, 4.345, 8.129], [-1.96, 8.424, 8.132], [-7.939, 5.759, 9.781], [1.917, 7.016, 9.785], [0.028, 5.52, 10.261], [-6.044, 7.246, 10.26], [-4.076, 5.11, 10.558], [-1.944, 7.649, 10.556], [-1.328, 3.166, 11.203], [-4.681, 9.605, 11.206], [0.275, 8.288, 12.439], [-6.287, 4.49, 12.439], [1.008, 3.551, 12.462], [-1.71, 5.504, 12.462], [-4.306, 7.273, 12.463], [3.014, 6.386, 12.491], [-1.356, 3.074, 13.413], [-4.653, 9.703, 13.415], [0.678, 5.939, 13.448], [-6.686, 6.84, 13.449], [-4.008, 4.957, 13.494], [-2.0, 7.821, 13.496], [-2.686, 4.02, 14.306], [-3.326, 8.755, 14.306], [0.012, 2.122, 14.304], [2.003, 4.978, 14.305], [-5.35, 5.909, 14.32], [-0.661, 6.865, 14.32], [-0.332, 4.499, 15.225], [-5.677, 8.278, 15.225], [1.676, 7.337, 15.238], [-3.671, 11.116, 15.238], [-3.004, 6.388, 15.247], [-0.997, 9.226, 15.256], [0.006, 2.134, 16.163], [2.013, 4.967, 16.163], [-2.665, 4.019, 16.171], [-0.659, 6.86, 16.179], [-5.348, 5.916, 16.178], [-3.342, 8.757, 16.17], [-1.332, 3.08, 17.083], [0.674, 5.914, 17.086], [-4.005, 4.968, 17.091], [-1.999, 7.806, 17.091], [-6.682, 6.862, 17.085], [-4.678, 9.699, 17.082], [0.344, 8.28, 18.002], [-1.664, 5.442, 18.002], [-2.334, 10.173, 18.0], [-4.34, 7.335, 18.0], [3.015, 6.39, 17.996], [1.01, 3.552, 17.997], [-1.329, 3.078, 18.915], [0.677, 5.913, 18.918], [-4.004, 4.97, 18.92], [-2.0, 7.806, 18.917], [-6.682, 6.862, 18.911], [-4.677, 9.7, 18.91], [-2.669, 4.026, 19.838], [-0.66, 6.859, 19.838], [-5.34, 5.912, 19.832], [-3.334, 8.753, 19.824], [0.004, 2.133, 19.822], [2.01, 4.974, 19.831]]}, "structure_relaxed_in_r2scan": {"lattice_angstrom": [[4.013, 5.676, 0.0], [-8.027, 5.676, 0.0], [1.341, 1.89, 40.045]], "species": ["Zr", "Zr", "Zr", "Zr", "Zr", "Zr", "B", "B", "B", "B", "B", "B", "B", "B", "B", "B", "B", "B", "Zr", "Zr", "Zr", "Zr", "Zr", "Zr", "Ge", "Ge", "Ge", "Ge", "Ge", "Ge", "Ge", "Ge", "Ge", "Ge", "Ge", "Ge", "Ge", "Ge", "Ge", "Ge", "Ge", "Ge", "Ge", "Ge", "Ge", "Ge", "Ge", "Ge", "Ge", "Ge", "Ge", "Ge", "Ge", "Ge", "Ge", "Ge", "Ge", "Ge", "Ge", "Ge", "Ge", "Ge", "Ge", "Ge", "Ge", "Ge", "Ge", "Ge", "Ge", "Ge", "Ge", "Ge", "Ge", "Ge", "Ge", "Ge", "Ge", "Ge", "Ge", "Ge", "Ge", "Ge", "Ge", "Ge", "Ge", "Ge", "Ge", "Ge", "Ge", "Ge", "Ge", "Ge", "Ge", "Ge", "Ge", "Ge", "Ge", "Ge", "Ge", "Ge", "Ge", "Ge", "Ge", "Ge", "Ge", "Ge", "Zr", "Zr", "Zr", "Zr", "Zr", "Zr", "B", "B", "B", "B", "B", "B", "B", "B", "B", "B", "B", "B", "Zr", "Zr", "Zr", "Zr", "Zr", "Zr", "B", "B", "B", "B", "B", "B", "B", "B", "B", "B", "B", "B", "Zr", "Zr", "Zr", "Zr", "Zr", "Zr", "B", "B", "B", "B", "B", "B", "B", "B", "B", "B", "B", "B"], "cartesian_positions_angstrom": [[-5.013, 9.227, -19.3], [-7.02, 6.392, -19.282], [0.342, 5.444, -19.27], [-2.34, 7.337, -19.267], [-1.664, 2.603, -19.257], [-4.348, 4.5, -19.256], [2.682, 5.908, -18.366], [-4.682, 6.874, -18.367], [-2.012, 4.976, -18.341], [0.014, 7.803, -18.341], [0.688, 3.081, -18.355], [-2.687, 9.7, -18.354], [-6.016, 7.83, -17.542], [-4.011, 10.626, -17.542], [1.352, 6.829, -17.467], [-3.352, 5.951, -17.468], [-0.64, 4.025, -17.455], [-1.358, 8.755, -17.455], [-0.997, 6.389, -16.529], [-3.006, 3.552, -16.479], [-0.306, 1.592, -16.508], [-5.705, 5.514, -16.507], [1.745, 4.475, -16.488], [-3.744, 8.304, -16.488], [-0.669, 3.936, -15.227], [-1.327, 8.843, -15.228], [-5.952, 7.657, -14.566], [-4.065, 10.795, -14.571], [-1.982, 1.548, -14.228], [-4.022, 5.552, -14.232], [-2.084, 6.999, -13.781], [0.084, 5.782, -13.781], [-5.992, 8.467, -12.161], [-4.034, 9.991, -12.161], [-2.007, 2.811, -12.071], [-4.007, 4.291, -12.072], [0.02, 4.202, -11.919], [-2.022, 8.578, -11.918], [-6.009, 7.091, -10.094], [4.008, 5.69, -10.094], [2.0, 7.107, -10.035], [-4.004, 5.671, -10.035], [-2.008, 7.092, -9.972], [0.004, 5.685, -9.972], [-6.014, 8.501, -8.058], [-4.016, 9.95, -8.061], [-2.007, 2.838, -8.025], [-4.011, 4.26, -8.027], [-2.012, 8.528, -8.002], [0.007, 4.246, -8.003], [-2.007, 7.095, -6.02], [-6.02, 7.095, -6.02], [2.007, 7.095, -6.02], [-4.013, 5.676, -6.02], [-8.027, 5.676, -6.02], [0.0, 5.676, -6.02], [-4.013, 4.257, -4.013], [-4.013, 9.932, -4.013], [0.0, 4.257, -4.013], [-2.007, 8.514, -4.013], [-6.02, 8.514, -4.013], [-2.007, 2.838, -4.013], [-2.007, 7.095, -2.007], [-6.02, 7.095, -2.007], [2.007, 7.095, -2.007], [-4.013, 5.676, -2.007], [-8.027, 5.676, -2.007], [0.0, 5.676, -2.007], [-4.013, 4.257, 0.0], [-4.013, 9.932, 0.0], [0.0, 4.257, 0.0], [-2.007, 8.514, 0.0], [-6.02, 8.514, 0.0], [-2.007, 2.838, 0.0], [-2.007, 7.095, 2.007], [-6.02, 7.095, 2.007], [2.007, 7.095, 2.007], [-4.013, 5.676, 2.007], [-8.027, 5.676, 2.007], [0.0, 5.676, 2.007], [-4.013, 4.257, 4.013], [-4.013, 9.932, 4.013], [0.0, 4.257, 4.013], [-2.007, 8.514, 4.013], [-6.02, 8.514, 4.013], [-2.007, 2.838, 4.013], [-2.007, 7.095, 6.02], [-6.02, 7.095, 6.02], [2.007, 7.095, 6.02], [-4.013, 5.676, 6.02], [-8.027, 5.676, 6.02], [0.0, 5.676, 6.02], [-3.986, 9.851, 7.933], [-2.032, 2.919, 7.933], [0.005, 4.291, 8.05], [-6.023, 8.479, 8.051], [-4.048, 4.329, 8.116], [-1.969, 8.443, 8.116], [-7.942, 5.781, 9.768], [1.926, 6.992, 9.771], [-0.014, 5.543, 10.209], [-6.004, 7.227, 10.211], [-4.076, 5.128, 10.527], [-1.937, 7.642, 10.528], [-1.33, 3.167, 11.205], [-4.681, 9.609, 11.206], [0.271, 8.303, 12.459], [-6.28, 4.473, 12.459], [1.008, 3.551, 12.452], [-1.694, 5.511, 12.482], [-4.316, 7.265, 12.481], [3.014, 6.389, 12.504], [-1.356, 3.079, 13.43], [-4.652, 9.699, 13.429], [0.665, 5.95, 13.439], [-6.671, 6.827, 13.44], [-4.007, 4.948, 13.513], [-2.0, 7.828, 13.513], [-2.685, 4.022, 14.328], [-3.324, 8.755, 14.327], [0.015, 2.127, 14.313], [2.002, 4.976, 14.314], [-5.341, 5.904, 14.338], [-0.666, 6.871, 14.338], [-0.333, 4.501, 15.23], [-5.676, 8.278, 15.228], [1.674, 7.335, 15.241], [-3.669, 11.117, 15.239], [-3.004, 6.387, 15.254], [-0.998, 9.227, 15.271], [0.003, 2.134, 16.165], [2.014, 4.968, 16.165], [-2.66, 4.018, 16.181], [-0.66, 6.861, 16.189], [-5.346, 5.917, 16.187], [-3.347, 8.759, 16.178], [-1.333, 3.079, 17.094], [0.673, 5.917, 17.094], [-4.003, 4.968, 17.103], [-2.0, 7.807, 17.103], [-6.681, 6.861, 17.09], [-4.677, 9.697, 17.089], [0.343, 8.279, 18.015], [-1.664, 5.44, 18.018], [-2.334, 10.172, 18.008], [-4.341, 7.334, 18.008], [3.014, 6.39, 18.002], [1.007, 3.553, 17.998], [-1.329, 3.076, 18.922], [0.677, 5.914, 18.922], [-4.005, 4.972, 18.927], [-2.001, 7.808, 18.926], [-6.683, 6.862, 18.913], [-4.679, 9.701, 18.913], [-2.67, 4.025, 19.852], [-0.659, 6.859, 19.852], [-5.336, 5.91, 19.839], [-3.337, 8.752, 19.829], [0.004, 2.132, 19.827], [2.004, 4.975, 19.836]]}}], "notes_on_the_results": {"notes": ["the search could add or remove atoms at the chemical potentials given, as if from a reservoir, and the interface energy includes what that gained; had the two crystals been their only source, with pure elements left over, the same cells would give 2.75 J/m², or less if those elements reacted in turn"]}, "run_times": ["structure search with the learned potential PET-MAD, 9 runs (160 to 250 atoms): 517 to 1,314 s each on 16 vCPUs (AMD EPYC, Intel Xeon).", "r²SCAN relaxation in our DFT code (250 atoms): 172 s on 60 vCPUs (AMD EPYC).", "r²SCAN single point in our DFT code (250 atoms): 745 s on 60 vCPUs (AMD EPYC).", "r²SCAN relaxation in our DFT code (160 atoms): 177 s on 16 vCPUs (Intel Xeon).", "r²SCAN single point in our DFT code (160 atoms): 213 s on 16 vCPUs (AMD EPYC)."]}